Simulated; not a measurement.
{"material": "amorphous InGaZnO₄", "defect": "Ir in place of Ga", "method": "These results are calculated by density functional theory, in the hybrid HSE06 unless a key names another functional. The film is modelled by 6 periodic cells, with no surface, which were chosen from 8 for a low energy and a wide gap. First the learned potential PET-MAD-S 1.6 quenched them from the melt at about 60 K/ps, with springs to keep hot anions from pairing. r²SCAN then aged each by keeping whichever of over 100 local disturbances lowered it, and r²SCAN+rVV10 relaxed it to zero stress. Plain r²SCAN then relaxed its atoms once more. Each site is a random Ga atom of a cell. The film only relaxes about the defect, and isn't melted or annealed with it, so an impurity that was there during growth may be bonded otherwise. Our plane-wave PAW DFT code relaxed each charge at fixed volume and spin, first in r²SCAN (500 eV) from distorted starts and from the neighbouring charges' structures, and then in HSE06 (450 eV) from the best of those, at the k-point (¼, ¼, ¼), with Γ too for the band edges. Spin–orbit coupling and zero-point motion are left out. Charged cells have Kumagai and Oba's correction, and vertical levels that of Gake et al., both in our own code, with the film's dielectric constants from perturbation theory in r²SCAN, at Γ in one to three of its cells.", "known_error": "In our tests, mostly on vacancies, H and main-group guests in oxides and nitrides, a site's thermodynamic level in HSE06 moved by 0.05 eV in VASP at the same structures (root mean square), by 0.2 in a cell four times as large, and by 0.2 with 60% more starts, which moved a mean of six sites by 0.1. Most hardly moved, and a few by 1 eV or more. Those starts moved HSE06's vertical levels by 0.4 eV, and formation energies in both HSE06 and r²SCAN by 0.2, apart from two sites in Si₃N₄. Where we compared them, HSE06's gaps of such cells lay from about 1.5 eV under measured ones (SiO₂ and AlN) to about 1 over (Nb₂O₅), so whether a level near an edge is in a real film's gap isn't settled.", "check_against_measurements": "In HSE06, eleven vertical levels in amorphous oxides were 0.9 eV from measured absorption, photoemission and detrapping energies (root mean square), which misses our bar of 0.6, though an absorption also has the attraction that these leave out. The error in a change was 1.2 eV, against 2.1 for predicting none. HSE06's thermodynamic levels in two silicate glasses failed against redox potentials in melts: under 80% of pairs were in order, and changes were worse than predicting none. A melt compensates each charge and these cells don't, and the errors follow the defect's charge, by about 1 eV for each unit.", "definitions": "A level is the Fermi level at which two relaxed charges are equal in energy, whatever barrier lies between them. A vertical level keeps the atoms of its first charge, and has no attraction between electron and hole. Each method's edges are its own highest filled and lowest empty levels of the same cell with nothing added. They can be tail states, and they and the film's own traps can lie on the miscoordinated atoms that a fast quench leaves. U is the level at which a charge gains an electron less that at which it loses one. It is given only at sites where every carrier is on or beside the defect, and the spin on the Ir changes in both steps with no bond between anions made or broken, so its mean needn't be the difference of the mean levels. A carrier counts as spread if under about half of it lies in a sphere of 15 atoms' volume. So small a cell can't hold a shallow, hydrogen-like state. A state with no unpaired electron is spin-restricted. Each method has its own state of each charge, which is the lowest that it found, except that one with a spread carrier has to be 0.7 eV lower to count, and one with a carrier trapped elsewhere 0.5 eV. Charges that weren't tried can be lower, as the film itself can trap further carriers. A bond is any contact within 0.45 Å of the covalent radii's sum that no third atom bridges at over 80°. Formation energies have the Fermi level at the method's own valence edge, and exchange atoms with fcc Ir and α-Ga. They leave out what the glass itself gained, where undoing the defect shows a gain. If the Ir held all the change, its formal valence would be the charge plus 3. An atom's spin or share is that in its Voronoi cell.", "charges_tried": ["+2", "+1", "0", "−1", "−2"], "site": "6 of 6", "place_angstrom": [10.78, 1.68, 2.45], "bonds_of_the_Ga_that_was_there_in_r2scan": "O at 1.89, O at 1.91, O at 1.92, O at 2.02, O at 2.05, O at 2.32 Å", "the_host_cells_atoms_by_number_of_bonds_in_r2scan": {"Ga": {"4": 10, "5": 4, "6": 1}, "In": {"5": 8, "6": 7}, "O": {"3": 29, "4": 31}, "Zn": {"3": 1, "4": 10, "5": 4}}, "structure_before_relaxing_made_from_the_r2scan_host": {"lattice_angstrom": [[10.852, 0.009, 0.116], [0.005, 11.096, 0.023], [0.115, 0.02, 10.898]], "positions_angstrom": {"Ga1": [1.98, 8.16, 0.97], "Ga2": [5.51, 4.21, 3.62], "Ga3": [3.16, 4.22, 8.77], "Ga4": [2.85, 0.72, 4.8], "Ga5": [7.01, 8.14, 6.9], "Ga6": [9.15, 3.21, 10.74], "Ga7": [-0.01, 5.17, 2.72], "Ga8": [3.76, 7.09, 9.47], "Ga9": [5.55, 5.18, 7.57], "Ga10": [4.86, 7.73, 2.02], "Ga11": [4.9, 6.99, 5.09], "Ga12": [1.64, 10.48, 9.37], "Ga13": [3.97, 1.52, 7.95], "Ga14": [0.06, 2.41, 5.04], "In15": [0.74, 5.44, 10.12], "In16": [9.33, 0.13, 10.84], "In17": [3.83, 9.48, 6.91], "In18": [6.89, 8.58, 10.39], "In19": [1.81, 6.89, 6.87], "In20": [9.7, 8.4, 8.48], "In21": [9.42, 7.43, 0.89], "In22": [0.25, 2.29, 8.01], "In23": [10.63, 9.72, 3.07], "In24": [7.03, 9.74, 2.78], "In25": [8.84, 0.07, 5.67], "In26": [7.78, 1.88, 2.81], "In27": [2.65, 11.22, 1.82], "In28": [6.36, 1.34, 10.68], "In29": [6.59, 5.05, 0.94], "O30": [7.24, 0.03, 4.24], "O31": [2.4, 2.44, 8.46], "O32": [6.36, 2.83, 1.26], "O33": [9.89, 6.07, 4.13], "O34": [5.69, 9.21, 1.35], "O35": [6.45, 10.56, 9.72], "O36": [4.61, 5.48, 9.2], "O37": [4.25, 0.77, 0.54], "O38": [7.52, 0.29, 1.38], "O39": [4.84, 8.38, 10.06], "O40": [3.23, 7.75, 5.34], "O41": [2.32, 6.85, 10.66], "O42": [8.4, 1.73, 9.76], "O43": [2.53, 4.11, 10.57], "O44": [-0.14, 0.96, 6.41], "O45": [4.26, 1.05, 6.19], "O46": [8.71, 8.5, 2.8], "O47": [10.74, 3.49, 9.83], "O48": [7.59, 7.55, 8.59], "O49": [2.96, 8.03, 8.11], "O50": [9.97, 6.67, 9.68], "O51": [7.92, 4.44, 10.33], "O52": [2.38, 10.36, 5.8], "O53": [7.41, 1.24, 6.77], "O54": [4.79, 6.08, 1.21], "O55": [9.07, 9.21, 10.45], "O56": [1.63, 5.49, 5.31], "O57": [1.62, 2.02, 1.53], "O58": [10.26, 9.62, 5.09], "O59": [10.41, 0.04, 1.59], "O60": [4.02, 0.57, 3.37], "O61": [1.85, 5.41, 2.53], "O62": [0.33, 8.14, 1.71], "O63": [2.05, 2.44, 4.96], "O64": [2.31, 9.88, 11.06], "O65": [9.35, 2.55, 1.52], "O66": [4.03, 3.65, 2.54], "O67": [5.84, 9.59, 6.77], "O68": [3.09, 8.12, 2.42], "O69": [3.36, 10.88, 8.65], "O70": [6.24, 2.58, 4.07], "O71": [5.53, 6.85, 6.8], "O72": [7.85, 7.39, 5.49], "O73": [10.42, 3.55, 6.54], "O74": [10.58, 7.14, 6.85], "O75": [5.79, 7.75, 3.66], "O76": [4.19, 3.95, 7.16], "O77": [1.3, 11.23, 3.43], "O78": [8.48, 9.68, 7.24], "O79": [10.24, 5.44, 1.14], "O80": [9.61, 1.44, 4.08], "O81": [7.25, 4.56, 7.67], "O82": [7.41, 6.98, 0.69], "O83": [0.5, 0.83, 9.68], "O84": [4.46, 5.23, 4.71], "O85": [0.61, 9.52, 8.22], "O86": [7.01, 5.08, 3.0], "O87": [1.76, 5.32, 8.25], "O88": [5.48, 2.07, 8.86], "O89": [0.21, 3.41, 3.37], "Zn90": [6.93, 10.81, 7.91], "Zn91": [4.45, 10.25, 10.31], "Zn92": [3.23, 5.01, 1.14], "Zn93": [7.74, 6.73, 3.68], "Zn94": [10.51, 5.32, 5.87], "Zn95": [1.59, 2.38, 10.54], "Zn96": [7.19, 2.69, 8.01], "Zn97": [9.67, 7.8, 5.23], "Zn98": [2.2, 3.36, 3.05], "Zn99": [2.99, 4.13, 5.66], "Zn100": [5.96, 1.13, 5.34], "Zn101": [0.63, 10.22, 6.4], "Zn102": [4.82, 1.91, 2.2], "Zn103": [8.26, 5.74, 8.96], "Zn104": [2.43, 6.71, 3.83], "Ir105": [10.78, 1.68, 2.45]}}, "gap_in_hse06_ev": 2.77, "gap_in_r2scan_ev": 1.54, "levels": [{"charges": "+2/+1", "above_valence_edge_in_hse06_ev": 1.02, "below_conduction_edge_in_hse06_ev": 1.75, "above_valence_edge_in_r2scan_ev": 0.37}, {"charges": "+1/0", "above_valence_edge_in_hse06_ev": 2.17, "below_conduction_edge_in_hse06_ev": 0.6, "above_valence_edge_in_r2scan_ev": 1.37}, {"charges": "0/−1", "above_valence_edge_in_hse06_ev": null, "below_conduction_edge_in_hse06_ev": null, "notes_on_hse06": ["Here there is no value, as a carrier is spread over the cell at charge −1."]}, {"charges": "−1/−2", "above_valence_edge_in_hse06_ev": null, "below_conduction_edge_in_hse06_ev": null, "notes_on_hse06": ["Here there is no value, as a carrier is spread over the cell at charge −1."]}, {"charges": "0/−2", "above_valence_edge_in_hse06_ev": 3.47, "below_conduction_edge_in_hse06_ev": -0.7, "above_valence_edge_in_r2scan_ev": 2.58, "notes_on_hse06": ["Here it lies above the conduction edge, so charge −2 is at best metastable."]}], "vertical_levels": [{"from_charge": "+2", "to_charge": "+1", "above_valence_edge_in_hse06_ev": 2.04, "below_conduction_edge_in_hse06_ev": 0.73}, {"from_charge": "+1", "to_charge": "+2", "above_valence_edge_in_hse06_ev": 0.13, "below_conduction_edge_in_hse06_ev": 2.64}, {"from_charge": "+1", "to_charge": "0", "above_valence_edge_in_hse06_ev": 3.1, "below_conduction_edge_in_hse06_ev": -0.33, "notes_on_hse06": ["Here it lies within the conduction band."]}, {"from_charge": "0", "to_charge": "+1", "above_valence_edge_in_hse06_ev": 1.23, "below_conduction_edge_in_hse06_ev": 1.54}, {"from_charge": "−2", "to_charge": "−1", "above_valence_edge_in_hse06_ev": 2.24, "below_conduction_edge_in_hse06_ev": 0.53}], "u_by_charge_in_hse06_ev": {"+1": 1.15}, "states_in_hse06": [{"charge": "+2", "unpaired_electrons": 2, "carriers": "on or beside the defect", "lowest_of_the_charges_tried_at_fermi_levels": "below 1.02 eV", "formation_energy_in_r2scan_ev": 2.05, "correction_included_in_hse06_ev": 0.77, "bonds_of_the_added_Ir": "O at 1.81, O at 1.89, O at 2.00, O at 2.01, O at 2.02, O at 2.07 Å", "atoms_with_most_spin": [{"atom": "Ir105", "spin": 1.15}, {"atom": "O57", "spin": 0.41, "from_the_added_atom_angstrom": 1.8, "bonds": "Ir at 1.81, Zn at 1.90 Å"}, {"atom": "O59", "spin": 0.14, "from_the_added_atom_angstrom": 1.9, "bonds": "Ir at 1.89, In at 2.08, In at 2.08 Å"}], "other_minima": [{"uncorrected_energy_over_this_in_hse06_ev": 0.15, "unpaired_electrons": 0}], "unpaired_electrons_tried_in_either_method": [0, 2, 4], "starts": {"HSE06": 2, "r²SCAN": 17}, "largest_force_ev_per_angstrom": 0.043, "relaxed_positions_of_atoms_that_moved_over_0.15_angstrom": {"Ga1": [1.92, 8.21, 0.83], "Ga4": [3.08, 0.87, 4.93], "In27": [2.92, 10.78, 1.95], "O45": [4.39, 1.14, 6.25], "O52": [2.48, 10.4, 5.67], "O56": [1.62, 5.38, 5.45], "O57": [1.54, 1.91, 1.34], "O64": [2.2, 9.91, 10.94], "O68": [3.1, 8.61, 2.21], "O76": [4.25, 3.9, 7.3], "O77": [1.2, 11.26, 3.22], "O83": [0.4, 0.78, 9.57], "O85": [0.65, 9.46, 8.07], "O89": [0.36, 3.35, 3.34], "Zn93": [7.58, 6.82, 3.65], "Zn95": [1.62, 2.34, 10.38], "Zn98": [2.31, 3.59, 3.35], "Zn99": [3.01, 4.13, 5.89], "Zn100": [6.1, 1.25, 5.41], "Zn101": [0.72, 10.2, 6.27], "Zn102": [4.65, 1.98, 2.05], "Zn104": [2.32, 6.59, 4.03], "Ir105": [10.9, 1.58, 2.43]}}, {"charge": "+1", "unpaired_electrons": 1, "carriers": "on or beside the defect", "lowest_of_the_charges_tried_at_fermi_levels": "above 1.02 eV and below 2.17 eV", "formation_energy_in_r2scan_ev": 2.42, "correction_included_in_hse06_ev": 0.24, "bonds_of_the_added_Ir": "O at 1.89, O at 1.95, O at 2.04, O at 2.04, O at 2.04, O at 2.08 Å", "atoms_with_most_spin": [{"atom": "Ir105", "spin": 0.65}, {"atom": "O59", "spin": 0.16, "from_the_added_atom_angstrom": 1.9, "bonds": "Ir at 1.89, In at 2.07, In at 2.08 Å"}], "unpaired_electrons_tried_in_either_method": [1, 3, 5], "starts": {"HSE06": 1, "r²SCAN": 11}, "largest_force_ev_per_angstrom": 0.01, "relaxed_positions_of_atoms_that_moved_over_0.15_angstrom": {"Ga1": [1.95, 8.24, 0.83], "Ga4": [3.06, 0.81, 4.91], "Ga10": [4.81, 7.88, 2.02], "In23": [10.63, 9.56, 3.03], "In24": [7.13, 9.85, 2.73], "In27": [2.82, 10.92, 1.89], "O40": [3.09, 7.65, 5.3], "O52": [2.48, 10.37, 5.69], "O56": [1.6, 5.33, 5.49], "O57": [1.68, 1.8, 1.43], "O64": [2.2, 9.93, 10.91], "O68": [3.12, 8.69, 2.17], "O77": [1.2, 11.2, 3.27], "O85": [0.64, 9.48, 8.07], "Zn93": [7.56, 6.83, 3.63], "Zn99": [3.0, 4.04, 5.79], "Zn101": [0.7, 10.2, 6.26], "Zn104": [2.37, 6.4, 4.04], "Ir105": [10.86, 1.52, 2.5]}}, {"charge": "0", "unpaired_electrons": 0, "carriers": "on or beside the defect", "lowest_of_the_charges_tried_at_fermi_levels": "above 2.17 eV", "formation_energy_in_r2scan_ev": 3.79, "bonds_of_the_added_Ir": "O at 1.99, O at 2.03, O at 2.06, O at 2.07, O at 2.09, O at 2.09 Å", "other_minima": [{"uncorrected_energy_over_this_in_hse06_ev": 1.13, "unpaired_electrons": 2, "carriers": "some away from the defect"}], "unpaired_electrons_tried_in_either_method": [0, 2, 4], "starts": {"HSE06": 2, "r²SCAN": 11}, "largest_force_ev_per_angstrom": 0.007, "relaxed_positions_of_atoms_that_moved_over_0.15_angstrom": {"Ga10": [4.81, 7.88, 2.01], "In27": [2.78, 10.96, 1.86], "O34": [5.86, 9.2, 1.35], "O40": [3.11, 7.65, 5.3], "O56": [1.61, 5.35, 5.5], "O57": [1.74, 1.79, 1.42], "O64": [2.25, 9.91, 10.9], "O65": [9.4, 2.66, 1.63], "O68": [3.14, 8.7, 2.17], "O80": [9.44, 1.54, 4.12], "Zn93": [7.59, 6.82, 3.64], "Zn98": [2.21, 3.17, 2.99], "Zn104": [2.38, 6.4, 4.03], "Ir105": [10.87, 1.58, 2.59]}}, {"charge": "−1", "unpaired_electrons": 1, "carriers": "some spread over the cell", "bonds_of_the_added_Ir": "O at 2.00, O at 2.02, O at 2.05, O at 2.07, O at 2.07, O at 2.09 Å", "atoms_with_most_spin": [{"atom": "In22", "spin": 0.03, "from_the_added_atom_angstrom": 5.4, "bonds": "O at 2.11, O at 2.12, O at 2.12, O at 2.22, O at 2.22 Å"}], "unpaired_electrons_tried_in_either_method": [1, 3], "starts": {"HSE06": 2, "r²SCAN": 11}, "largest_force_ev_per_angstrom": 0.026, "relaxed_positions_of_atoms_that_moved_over_0.15_angstrom": {"O65": [9.36, 2.68, 1.63], "O80": [9.4, 1.54, 4.14], "Ir105": [10.82, 1.64, 2.61]}}, {"charge": "−2", "unpaired_electrons": 0, "carriers": "on or beside the defect", "formation_energy_in_r2scan_ev": 8.96, "correction_included_in_hse06_ev": 0.21, "bonds_of_the_added_Ir": "O at 2.02, O at 2.03, O at 2.04, O at 2.04, O at 2.06, O at 2.07 Å", "shortest_new_or_shortened_unbridged_contacts_between_the_films_cations": ["In23–In27 at 2.72 Å"], "other_minima": [{"uncorrected_energy_over_this_in_hse06_ev": 0.3, "unpaired_electrons": 0, "carriers": "some spread over the cell"}, {"uncorrected_energy_over_this_in_hse06_ev": 0.85, "unpaired_electrons": 2, "carriers": "some away from the defect"}, {"uncorrected_energy_over_this_in_hse06_ev": 1.34, "unpaired_electrons": 2, "carriers": "some away from the defect"}], "unpaired_electrons_tried_in_either_method": [0, 2, 4], "starts": {"HSE06": 5, "r²SCAN": 12}, "largest_force_ev_per_angstrom": 0.006, "relaxed_positions_of_atoms_that_moved_over_0.15_angstrom": {"Ga4": [2.87, 0.94, 4.91], "Ga14": [0.18, 2.34, 5.12], "In16": [9.43, 0.07, 11.02], "In23": [11.42, 9.85, 3.18], "In24": [7.17, 9.67, 2.77], "In27": [2.7, 11.06, 1.9], "O34": [5.83, 9.08, 1.35], "O42": [8.48, 1.56, 9.85], "O46": [8.52, 8.15, 2.7], "O51": [7.89, 4.26, 10.27], "O56": [1.67, 5.64, 5.34], "O57": [1.67, 1.88, 1.58], "O58": [10.3, 9.65, 4.92], "O59": [10.28, -0.06, 1.9], "O60": [3.96, 0.69, 3.45], "O63": [2.23, 2.7, 5.11], "O64": [2.35, 9.72, 10.86], "O68": [3.13, 7.94, 2.36], "O73": [10.57, 3.55, 6.6], "O77": [0.99, 11.96, 4.07], "O80": [9.3, 1.71, 4.2], "O82": [7.51, 6.77, 0.28], "O89": [0.23, 3.5, 3.51], "Zn96": [7.08, 2.75, 7.92], "Zn97": [9.68, 7.84, 5.06], "Zn99": [3.04, 4.31, 5.75], "Zn103": [8.23, 5.82, 9.18], "Ir105": [10.72, 1.73, 2.71]}}]}